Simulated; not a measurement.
{"formula": "NaMnVS3", "space_group": "P-1", "property": "relaxed structure and formation energy", "method": {"name": "r²SCAN", "program": "dft", "known_error": "On compounds other than oxides and halides in our tests, it missed measured formation enthalpies by 0.06 eV per atom and volumes by 1.6% on average. Its competing phases and elements may have used any of our builds. Put on one zero, their energies agreed within 0.13 meV per atom in nine of ten, but about one magnetic run in fifty ended in another state."}, "notes": ["A learned potential took the relaxation's first steps, and DFT finished it. No distortion of lower symmetry was looked for, except any that an order of spins or orbitals brings, so the crystal may be unstable against one.", "The hull is built from a list of measured and predicted phases of these elements, in the same method. Most of those were relaxed by a learned potential and then loosely by DFT, which in a few left the potential's cell as it was.", "In our tests the cohesive energies of 22 transition metals missed by 0.4 eV per atom on average, and a compound carries its elements' errors in proportion.", "A label such as V1 counts that element's sites, in the structure's order.", "Our list of phases has no other structure of this formula, so none was compared.", "Its gap is called direct or indirect in the zone of the magnetic cell, which is twice as large as the crystal's primitive cell and folds its bands.", "r²SCAN can choose the wrong magnetic order, or give one to a crystal that really has none."], "caution": "Some of these results are doubtful; see the notes after them.", "values": {"formation_energy_eV_per_atom": -1.172, "energy_above_hull_meV_per_atom": 86, "cohesive_energy_eV_per_atom": 4.15, "band_gap_eV": 0.07, "gap_is_direct": true, "least_direct_gap_eV": 0.07, "density_g_per_cm3": 3.28, "volume_Å3_per_atom": 19.0, "magnetic_order": "antiferromagnetic", "kind_of_order_is_decided_in_this_method": true, "net_moment_μB_per_formula_unit": 0.0, "dimensions_of_bonding": 3, "is_polar": false, "nearest_neighbours_Å": {"Mn–S": 2.26, "V–S": 2.47, "Na–S": 2.92}, "neighbours": {"Na": "8 S (7 at 2.92 to 3.14 and 1 at 3.59 Å) and 2 Mn at 3.42 Å [1 more S at 4.30 Å]", "Mn": "4 S (2 at 2.26 and 2 at 2.30 Å) and 4 V at 2.98 to 3.06 Å [MnS₄ tetrahedron, angles 105 to 112°]", "V1 and V2": "6 S at 2.47 to 2.60 Å and 4 Mn at 2.98 to 3.06 Å [VS₆ octahedron, angles 85 to 95°]", "S1": "2 Mn at 2.30 Å (105° apart), 2 V at 2.59 and 2.60 Å and 2 Na at 2.92 and 2.93 Å", "S2": "1 Mn at 2.26 Å, 2 V at 2.47 and 2.53 Å and 3 Na (1 at 3.04, 1 at 3.11 and 1 at 3.14 Å)", "S3": "1 Mn at 2.26 Å, 2 V at 2.47 and 2.53 Å and 3 Na (1 at 3.01, 1 at 3.12 and 1 at 3.59 Å)"}, "shortest_distances_of_other_pairs_Å": {"Na–Na": 3.65, "Mn–Mn": 3.65, "V–V": 3.65}, "lowest_mixture_of_other_formulas": [{"formula": "NaVS2", "space_group": "R-3m", "share_of_atoms": 0.667, "formation_energy_eV_per_atom": -1.327, "structure_is_from": "the Materials Project"}, {"formula": "MnS", "space_group": "F-43m", "share_of_atoms": 0.333, "formation_energy_eV_per_atom": -1.12, "structure_is_from": "the Materials Project"}], "energy_above_that_mixture_meV_per_atom": 86}, "structure": {"cell": {"a": 3.646, "b": 6.824, "c": 9.518, "alpha": 87.11, "beta": 88.7, "gamma": 74.61}, "sites": [["Na", "2i", 0.2456, 0.5044, 0.2633], ["Mn", "2i", 0.4731, 0.055, 0.7487], ["V", "1a", 0, 0, 0], ["V", "1b", 0, 0, 0.5], ["S", "2i", 0.079, 0.8413, 0.7547], ["S", "2i", 0.3637, 0.248, 0.5459], ["S", "2i", 0.392, 0.248, 0.9388]], "relaxed_in": "r²SCAN", "before_relaxation": {"source": "a calculated one from the Open Quantum Materials Database", "space_group": "Cmcm", "cell": {"a": 3.458, "b": 13.409, "c": 9.176}, "sites": [["Na", "4c", 0, 0.2488, 0.25], ["Mn", "4c", 0, 0.5318, 0.25], ["V", "4a", 0, 0, 0], ["S", "4c", 0, 0.9208, 0.25], ["S", "8f", 0, 0.3743, 0.5497]]}}, "notes_on_the_results": {"notes": ["The crystal's relaxation began in space group Cmcm with 12 atoms in the primitive cell, and didn't keep that symmetry.", "Through its 8 S, Na shares faces with 2 Na, edges with 4 Na, 3 Mn and 6 V, and corners with 4 Mn and 4 V. Through its 4 S, Mn shares edges with 3 Na and 4 V, and corners with 4 Na and 2 Mn (Mn–S–Mn 105°). Through its 6 S, each V shares edges with 6 Na, 4 Mn and 2 V, and corners with 4 Na and 2 V (V–S–V 133°).", "The formation energy is relative to bcc Na, antiferromagnetic δ-Mn (lower in r²SCAN than its usual form), bcc V and orthorhombic S₈.", "The MnS in the mixture lies 45 meV per atom below its usual form, which is in space group Fm-3m (COD 9008675).", "Against the structure on which the magnetic orders were first compared, the lowest one's relaxation strains the crystal by up to 3.2% and shifts atoms by up to 0.14 Å.", "Calculated moments can open a gap as narrow as this crystal's in one that is really a metal, as r²SCAN's do in TaSe₂, though a real gap may also be wider."]}, "run_times": {"relaxation_and_ground_state": ["The learned potential PET-OMat, first guess at the structure, which DFT may not use (12 atoms): 7 s on 4 vCPUs (Intel Xeon).", "r²SCAN single point (12 atoms, 81 k-points, spin-polarised): 5.1 min on 4 vCPUs (Intel Xeon).", "r²SCAN relaxation, 7 runs (spin-polarised): from 24 s (12 atoms, 180 k-points, 4 steps) to 53 s (24 atoms, 48 k-points, 10 steps) on 16 vCPUs (Intel Xeon), summing to 4.6 min.", "r²SCAN single point, 3 runs (12 atoms, 180 k-points, spin-polarised, light settings): 32 to 49 s each on 4 vCPUs (Intel Xeon), summing to 1.9 min.", "r²SCAN single point, 17 runs (spin-polarised): from 10 s (12 atoms, 180 k-points, light settings) to 71 s (24 atoms, 240 k-points) on 16 vCPUs, summing to 9.4 min.", "r²SCAN single point with band energies, 2 runs (24 atoms, 240 k-points, spin-polarised): 1.9 min (bands at 31 k-points) and 3.1 min (bands at 301 k-points) on 16 vCPUs (Intel Xeon).", "Together these used 5.6 vCPU-hours."]}}